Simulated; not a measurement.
{"series": "Core levels after adsorption of H2S and the thiols, RSH, on hydroxylated monoclinic ZrO₂(-111), with 4.5 bridging OH per nm²", "what_changes": "the group R", "about": "These values are gathered from the members' own records, and the series may have further members that aren't given here. A pair of members is compared in the methods that have both. The methods disagree on it if two put it in opposite orders, each by more than any stated margin, and it's otherwise too close to tell if one is within that margin. Signs are counted likewise. A percentage is null where the mean size is within the margin. Agreement between methods doesn't show that they're right.", "quantities": [{"quantity": "S 2p3/2 binding energy from the clean face's vacuum level, in eV", "methods_and_checks": ["Plane-wave PAW DFT in VASP 6.6.1, as the difference of total energies with and without a core hole, corrected on a surface for the hole's periodic images. Each functional takes the same structure, which r²SCAN+rVV10 in our DFT code relaxed, mostly from a learned potential's proposal. Each element's binding energies are tied to one measured line, so the functionals' agreement on their size shows little, and it's their changes between members that test them. The runs have a frozen core, and on our test molecules r²SCAN's 2p shifts of Al, Si, P and S were on average 6 to 7% larger than all-electron PySCF's, by up to 0.6 eV, and some metals' were off by as large a share or more. A small shift whose initial- and final-state parts nearly cancel can be off by a larger one. A member with unlike atoms of an element gives the sort that its note names. Unless the quantity names an element, that atom can be of another element from one member to the next, as the one that binds comes first. Outside metals each face has its own zero, its vacuum level, so a change of binding energy between faces includes that of their potentials, and spectra wouldn't show it as it stands. Members can differ in their site and coverage, and their own records have the known errors."], "members": [{"member": "H2S", "note": "2p3/2 of S in H2S, bonded to 2 H, and to Zr of the surface; its sort is unchecked against measurements", "r²SCAN": 168.69, "HSE06": 168.76, "PBEsol": 168.61}, {"member": "MeSH", "note": "2p3/2 of S in MeSH, bonded to H and C, and to Zr of the surface; its sort is unchecked against measurements", "r²SCAN": 168.53, "HSE06": 168.6, "PBEsol": 168.49}, {"member": "EtSH", "note": "2p3/2 of S in EtSH, bonded to H and C, and to Zr of the surface; its sort is unchecked against measurements", "r²SCAN": 168.15, "HSE06": 168.22, "PBEsol": 168.14}, {"member": "BuSH", "note": "2p3/2 of S in BuSH, bonded to H and C, and to Zr of the surface; its sort is unchecked against measurements", "r²SCAN": 167.56, "HSE06": 167.63, "PBEsol": 167.59}, {"member": "HexSH", "note": "2p3/2 of S in HexSH, bonded to H and C, and to Zr of the surface; its sort is unchecked against measurements", "r²SCAN": 168.28, "HSE06": 168.35, "PBEsol": 168.25}, {"member": "PhSH", "note": "2p3/2 of S in PhSH, bonded to H and C, and to Zr of the surface; its sort is unchecked against measurements", "r²SCAN": 168.83, "HSE06": 168.9, "PBEsol": 168.79}], "agreement": {"margin": 0.1, "all methods": {"on_each_member's_sign": {"agree": 6, "disagree": 0}, "on_each_pair's_order": {"agree": 15, "disagree": 0}}, "HSE06 against r²SCAN": {"on_each_member's_sign": {"agree": 6, "disagree": 0}, "on_each_pair's_order": {"agree": 15, "disagree": 0}, "mean_difference": 0.07, "mean_absolute_difference_as_percent_of_the_mean_size": 0.0, "mean_absolute_difference_in_changes_between_members_as_percent_of_their_mean_size": 0.0}, "PBEsol against r²SCAN": {"on_each_member's_sign": {"agree": 6, "disagree": 0}, "on_each_pair's_order": {"agree": 15, "disagree": 0}, "mean_difference": -0.0283, "mean_absolute_difference_as_percent_of_the_mean_size": 0.0, "mean_absolute_difference_in_changes_between_members_as_percent_of_their_mean_size": 7.9}}}, {"quantity": "shift of the named atom's line from the free molecule's, in eV", "methods_and_checks": ["Plane-wave PAW DFT in VASP 6.6.1, as the difference of total energies with and without a core hole, corrected on a surface for the hole's periodic images. Each functional takes the same structure, which r²SCAN+rVV10 in our DFT code relaxed, mostly from a learned potential's proposal. Each element's binding energies are tied to one measured line, so the functionals' agreement on their size shows little, and it's their changes between members that test them. The runs have a frozen core, and on our test molecules r²SCAN's 2p shifts of Al, Si, P and S were on average 6 to 7% larger than all-electron PySCF's, by up to 0.6 eV, and some metals' were off by as large a share or more. A small shift whose initial- and final-state parts nearly cancel can be off by a larger one. A member with unlike atoms of an element gives the sort that its note names. Unless the quantity names an element, that atom can be of another element from one member to the next, as the one that binds comes first. Outside metals each face has its own zero, its vacuum level, so a change of binding energy between faces includes that of their potentials, and spectra wouldn't show it as it stands. Members can differ in their site and coverage, and their own records have the known errors."], "members": [{"member": "H2S", "note": "2p3/2 of S in H2S, bonded to 2 H, and to Zr of the surface; counted from free H2S's S bonded to 2 H; its sort is unchecked against measurements", "r²SCAN": -1.51, "HSE06": -1.44, "PBEsol": -1.59}, {"member": "MeSH", "note": "2p3/2 of S in MeSH, bonded to H and C, and to Zr of the surface; counted from free MeSH's S bonded to H and C; its sort is unchecked against measurements", "r²SCAN": -0.93, "HSE06": -0.88, "PBEsol": -1.01}, {"member": "EtSH", "note": "2p3/2 of S in EtSH, bonded to H and C, and to Zr of the surface; counted from free EtSH's S bonded to H and C; its sort is unchecked against measurements", "r²SCAN": -1.02, "HSE06": -0.97, "PBEsol": -1.07}, {"member": "BuSH", "note": "2p3/2 of S in BuSH, bonded to H and C, and to Zr of the surface; counted from free BuSH's S bonded to H and C; its sort is unchecked against measurements", "r²SCAN": -1.48, "HSE06": -1.44, "PBEsol": -1.49}, {"member": "PhSH", "note": "2p3/2 of S in PhSH, bonded to H and C, and to Zr of the surface; counted from free PhSH's S bonded to H and C; its sort is unchecked against measurements", "r²SCAN": -0.57, "HSE06": -0.52, "PBEsol": -0.64}], "agreement": {"margin": 0.1, "all methods": {"on_each_member's_sign": {"agree": 5, "disagree": 0}, "on_each_pair's_order": {"agree": 8, "disagree": 0, "too_close_to_tell": 2}}, "HSE06 against r²SCAN": {"on_each_member's_sign": {"agree": 5, "disagree": 0}, "on_each_pair's_order": {"agree": 8, "disagree": 0, "too_close_to_tell": 2}, "mean_difference": 0.052, "mean_absolute_difference_as_percent_of_the_mean_size": 4.7, "mean_absolute_difference_in_changes_between_members_as_percent_of_their_mean_size": 2.5}, "PBEsol against r²SCAN": {"on_each_member's_sign": {"agree": 5, "disagree": 0}, "on_each_pair's_order": {"agree": 8, "disagree": 0, "too_close_to_tell": 2}, "mean_difference": -0.058, "mean_absolute_difference_as_percent_of_the_mean_size": 5.3, "mean_absolute_difference_in_changes_between_members_as_percent_of_their_mean_size": 7.0}}}, {"quantity": "shift from the substrate's own line, of a surface atom that the species has changed, in eV", "methods_and_checks": ["Plane-wave PAW DFT in VASP 6.6.1, as the difference of total energies with and without a core hole, corrected on a surface for the hole's periodic images. Each functional takes the same structure, which r²SCAN+rVV10 in our DFT code relaxed, mostly from a learned potential's proposal. Each element's binding energies are tied to one measured line, so the functionals' agreement on their size shows little, and it's their changes between members that test them. The runs have a frozen core, and on our test molecules r²SCAN's 2p shifts of Al, Si, P and S were on average 6 to 7% larger than all-electron PySCF's, by up to 0.6 eV, and some metals' were off by as large a share or more. A small shift whose initial- and final-state parts nearly cancel can be off by a larger one. A member with unlike atoms of an element gives the sort that its note names. Unless the quantity names an element, that atom can be of another element from one member to the next, as the one that binds comes first. Outside metals each face has its own zero, its vacuum level, so a change of binding energy between faces includes that of their potentials, and spectra wouldn't show it as it stands. Members can differ in their site and coverage, and their own records have the known errors."], "members": [{"member": "H2S", "note": "3d5/2 of surface Zr bonded to 6 O, and to S of the species; its sort is unchecked against measurements", "r²SCAN": -0.24, "HSE06": -0.25, "PBEsol": -0.23}, {"member": "MeSH", "note": "3d5/2 of surface Zr bonded to 6 O, and to S of the species; its sort is unchecked against measurements", "r²SCAN": -0.28, "HSE06": -0.29, "PBEsol": -0.26}, {"member": "EtSH", "note": "3d5/2 of surface Zr bonded to 6 O, and to S of the species; its sort is unchecked against measurements", "r²SCAN": -0.26, "HSE06": -0.27, "PBEsol": -0.25}, {"member": "BuSH", "note": "3d5/2 of surface Zr bonded to 6 O, and to S of the species; its sort is unchecked against measurements", "r²SCAN": 0.14, "HSE06": 0.17, "PBEsol": 0.13}, {"member": "HexSH", "note": "3d5/2 of surface Zr bonded to 6 O, and to S of the species; its sort is unchecked against measurements", "r²SCAN": -0.29, "HSE06": -0.29, "PBEsol": -0.27}, {"member": "PhSH", "note": "3d5/2 of surface Zr bonded to 6 O, and to S of the species; its sort is unchecked against measurements", "r²SCAN": -0.31, "HSE06": -0.32, "PBEsol": -0.29}], "agreement": {"margin": 0.1, "all methods": {"on_each_member's_sign": {"agree": 6, "disagree": 0}, "on_each_pair's_order": {"agree": 5, "disagree": 0, "too_close_to_tell": 10}}, "HSE06 against r²SCAN": {"on_each_member's_sign": {"agree": 6, "disagree": 0}, "on_each_pair's_order": {"agree": 5, "disagree": 0, "too_close_to_tell": 10}, "mean_difference": -0.00167, "mean_absolute_difference_as_percent_of_the_mean_size": 4.6, "mean_absolute_difference_in_changes_between_members_as_percent_of_their_mean_size": 9.5}, "PBEsol against r²SCAN": {"on_each_member's_sign": {"agree": 6, "disagree": 0}, "on_each_pair's_order": {"agree": 5, "disagree": 0, "too_close_to_tell": 10}, "mean_difference": 0.0117, "mean_absolute_difference_as_percent_of_the_mean_size": 5.9, "mean_absolute_difference_in_changes_between_members_as_percent_of_their_mean_size": 7.9}}}, {"quantity": "C 1s binding energy from the clean face's vacuum level, in eV", "methods_and_checks": ["Plane-wave PAW DFT in VASP 6.6.1, as the difference of total energies with and without a core hole, corrected on a surface for the hole's periodic images. Each functional takes the same structure, which r²SCAN+rVV10 in our DFT code relaxed, mostly from a learned potential's proposal. Each element's binding energies are tied to one measured line, so the functionals' agreement on their size shows little, and it's their changes between members that test them. The runs have a frozen core, and on our test molecules r²SCAN's 2p shifts of Al, Si, P and S were on average 6 to 7% larger than all-electron PySCF's, by up to 0.6 eV, and some metals' were off by as large a share or more. A small shift whose initial- and final-state parts nearly cancel can be off by a larger one. A member with unlike atoms of an element gives the sort that its note names. Unless the quantity names an element, that atom can be of another element from one member to the next, as the one that binds comes first. Outside metals each face has its own zero, its vacuum level, so a change of binding energy between faces includes that of their potentials, and spectra wouldn't show it as it stands. Members can differ in their site and coverage, and their own records have the known errors."], "members": [{"member": "MeSH", "note": "1s of C in MeSH, bonded to 3 H and S; its sort is unchecked against measurements", "r²SCAN": 290.54, "HSE06": 290.59, "PBEsol": 290.46}, {"member": "EtSH", "note": "1s of C in EtSH, bonded to 2 H, C and S; its sort is unchecked against measurements", "r²SCAN": 290.41, "HSE06": 290.47, "PBEsol": 290.38}, {"member": "BuSH", "note": "1s of C in BuSH, bonded to 2 H, C and S; its sort is unchecked against measurements", "r²SCAN": 290.11, "HSE06": 290.17, "PBEsol": 290.1}, {"member": "HexSH", "note": "1s of C in HexSH, bonded to 2 H, C and S; its sort is unchecked against measurements", "r²SCAN": 290.3, "HSE06": 290.36, "PBEsol": 290.27}, {"member": "PhSH", "note": "1s of C in PhSH, bonded to 2 C and S; its sort is unchecked against measurements", "r²SCAN": 290.51, "HSE06": 290.6, "PBEsol": 290.55}], "agreement": {"margin": 0.1, "all methods": {"on_each_member's_sign": {"agree": 5, "disagree": 0}, "on_each_pair's_order": {"agree": 7, "disagree": 0, "too_close_to_tell": 3}}, "HSE06 against r²SCAN": {"on_each_member's_sign": {"agree": 5, "disagree": 0}, "on_each_pair's_order": {"agree": 8, "disagree": 0, "too_close_to_tell": 2}, "mean_difference": 0.064, "mean_absolute_difference_as_percent_of_the_mean_size": 0.0, "mean_absolute_difference_in_changes_between_members_as_percent_of_their_mean_size": 7.5}, "PBEsol against r²SCAN": {"on_each_member's_sign": {"agree": 5, "disagree": 0}, "on_each_pair's_order": {"agree": 7, "disagree": 0, "too_close_to_tell": 3}, "mean_difference": -0.022, "mean_absolute_difference_as_percent_of_the_mean_size": 0.0, "mean_absolute_difference_in_changes_between_members_as_percent_of_their_mean_size": 24.3}}}]}